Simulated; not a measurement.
{"formula": "AgHg2AlS4", "space_group": "I-42m", "property": "surface energy and band edges", "of": {"face": "(1 0 0)", "termination": "2 S, with AgHg2Al at 1.33 Å beneath it as cut"}, "method": {"name": "r²SCAN on a slab, with HSE06 for the band edges that are marked so", "program": "dft", "known_error": "In our tests on ten faces, ionisation energies were on average 0.4 eV off in HSE06 and 0.8 in r²SCAN, and up to 1.1 and 1.7 too low (MgO), and seven faces' affinities 0.3 and 0.4 eV off on average, and up to 0.9 and 1.2; the surface energy is untested."}, "notes": ["The cut breaks 6.2 Ag–S (2.57 Å) and 6.2 Hg–S (2.56 Å) bonds per nm², for the two new faces together.", "The slab is bare and stoichiometric. A learned potential (PET-OMat) chose its cut and starting positions, from which r²SCAN relaxed it, with its middle held. A reconstruction may have been missed.", "The values leave out spin–orbit coupling.", "The remaining notes are on the crystal's structure and ground state.", "r²SCAN puts Cu's and Ag's filled d levels too high, so such a compound's gap is typically 0.6 to 1.1 eV too narrow, and can close."], "caution": "Some of these results are doubtful; see the notes after them.", "values": {"surface_energy_J_per_m2": 0.39, "ionisation_energy_eV": 6.62, "electron_affinity_eV": 5.75, "ionisation_energy_hse06_eV": 7.11, "electron_affinity_hse06_eV": 5.54, "gap_at_face_eV": 0.87, "tensile_surface_stress_averaged_over_directions_N_per_m": -0.5, "outer_atoms_move_out_from_slab_middle_A": {"S": 0.19}}, "structure": {"cell": {"a": 5.837, "c": 11.056}, "sites": [["Ag", "2a", 0, 0, 0], ["Hg", "4d", 0, 0.5, 0.25], ["Al", "2b", 0, 0, 0.5], ["S", "8i", 0.2283, 0.2283, 0.3865]], "relaxed_in": "r²SCAN", "starting_structure": "a calculated one, made by putting other elements into a structure from the Materials Project or the Crystallography Open Database and relaxing it with the learned potential PET-OMat", "slab": {"atoms": 48, "thickness_A": 17.5, "surface_cell": {"a": 5.84, "b": 11.06, "gamma": 90.0}}}, "ground_state": {"method": "r²SCAN", "program": "dft", "energy_above_hull_meV_per_atom": 22, "magnetic_order": "none"}, "notes_on_the_results": {"notes": ["Relaxing moves Ag atoms by up to 1.1 Å, so the values are of a face that has rearranged, and may no longer end as it was cut."]}, "run_times": {"this_property": ["The learned potential PET-OMat, first guess at the structure, which DFT may not use (8 atoms): 7 s on 4 vCPUs (Intel Xeon).", "The learned potential PET-OMat, screening and relaxations of candidate slabs, 3 runs (at most 128 atoms): from 44 s (1 face) to 3.5 min (13 faces) on 16 vCPUs (Intel Xeon), summing to 5.5 min.", "r²SCAN relaxation in a fixed cell, 6 runs (cell with vacuum): from 24 s (32 atoms, 16 k-points, 2 steps) to 89 s (64 atoms, 8 k-points, 5 steps) on 16 vCPUs (AMD EPYC), summing to 4.8 min.", "r²SCAN single point, 6 runs: from 16 s (8 atoms, 180 k-points) to 40 s (16 atoms, 105 k-points) on 4 vCPUs (AMD EPYC), summing to 2.9 min.", "r²SCAN single point, 6 runs (cell with vacuum): from 18 s (32 atoms, 25 k-points) to 79 s (64 atoms, 15 k-points) on 16 vCPUs (AMD EPYC), summing to 3.6 min.", "r²SCAN single point with band energies, 3 runs (cell with vacuum): from 44 s (32 atoms, 25 k-points, bands at 28 k-points) to 2.9 min (64 atoms, 15 k-points, bands at 18 k-points) on 16 vCPUs (AMD EPYC), summing to 4.9 min.", "r²SCAN single point with band energies, 2 runs (8 atoms, bands at 1 k-point): 8 s (75 k-points) and 10 s (5×5×5 k-mesh) on 4 vCPUs (AMD EPYC).", "HSE06 single point with band energies (8 atoms, 75 k-points, bands at 2 k-points): 27 s on 16 vCPUs (AMD EPYC).", "HSE06 single point, 3 runs (cell with vacuum): from 3.1 min (24 atoms, 9 k-points) to 2.8 h (48 atoms, 6 k-points) on 16 vCPUs (AMD EPYC), summing to 3.1 h.", "Together these used 55 vCPU-hours.", "These runs were for 3 cuts of its faces together."]}}